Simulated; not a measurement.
{"formula": "MgCd(NO2)4·2H2O", "space_group": "C2/c", "property": "band gap under pressure", "method": {"name": "r²SCAN, from cells of slightly less and more volume with the shape and atoms relaxed, at 0 K", "program": "dft", "known_error": "In our tests of r²SCAN on nine mostly stiff crystals without moments, the gap's dE/d ln V was on average 1.0 eV from the measured one and its dE/dP 7 meV per GPa, though a soft crystal's error per GPa can be many times that."}, "notes": ["The remaining notes are on the crystal's structure and ground state.", "The gap in r²SCAN is typically 20 to 30% too narrow, by our tests."], "caution": "Some of these results are doubtful; see the notes after them.", "structure": {"cell": {"a": 11.405, "b": 6.893, "c": 12.002, "beta": 91.63}, "sites": [["Mg", "4c", 0.25, 0.25, 0], ["Cd", "4e", 0, 0.0125, 0.25], ["N", "8f", 0.0093, 0.2825, 0.9205], ["N", "8f", 0.1781, 0.3133, 0.2283], ["H", "8f", 0.1813, 0.4014, 0.4323], ["H", "8f", 0.1801, 0.3962, 0.5609], ["O", "8f", 0.078, 0.2431, 0.6398], ["O", "8f", 0.0976, 0.1777, 0.9013], ["O", "8f", 0.1224, 0.2727, 0.3131], ["O", "8f", 0.1538, 0.2032, 0.1467], ["O", "8f", 0.2153, 0.4637, 0.4989]], "relaxed_in": "r²SCAN", "starting_structure": "a measured one from the Crystallography Open Database"}, "values": {"gap_slope_with_pressure_meV_per_GPa": -33.5, "gap_slope_with_log_volume_eV": 0.86, "least_direct_gap_slope_with_log_volume_eV": 1.08, "hydrostatic_bulk_modulus_GPa": 25.8}, "ground_state": {"method": "r²SCAN", "program": "dft", "energy_above_hull_meV_per_atom": 99, "band_gap_eV": 3.01, "magnetic_order": "none"}, "notes_on_the_results": {"notes": ["With 2% less and more volume (steps of 0.02 in ln V), and the shape and atoms relaxed, the pressure changes by +0.54 and −0.49 GPa, which is a bulk modulus of 25.8 GPa. Each 1% of volume changes a by 0.48%, b by 0.31% and c by 0.21%, and the angles too.", "The r²SCAN gap changes by −18 meV when squeezed and by +17 meV when stretched, so dE/d ln V is 0.86 eV and dE/dP is −33.5 meV per GPa.", "The least direct gap changes by −23 meV when squeezed and by +20 meV when stretched, so its dE/d ln V is 1.08 eV and its dE/dP is −42.0 meV per GPa.", "A slope of under 1 eV in the volume is within the method's error, so even its sign is unsure."]}, "run_times": {"this_property": ["r²SCAN relaxation in a fixed cell, 7 runs (40 atoms, 96 k-points): from 25 s (3 steps) to 55 s (6 steps) on 16 vCPUs (AMD EPYC), summing to 4.8 min.", "r²SCAN single point with band energies, 3 runs (40 atoms, 24 k-points, bands at 34 k-points): 11 to 13 s each on 16 vCPUs, summing to 37 s.", "Together these used 87 vCPU-minutes."]}}